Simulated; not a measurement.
{"formula": "Ca2Rh4CuAs3", "space_group": "P-4m2", "property": "electric field gradients and quadrupole couplings", "method": {"name": "r²SCAN", "program": "dft", "known_error": "In our tests on 74 crystals, 83 quadrupole couplings of various elements lay typically 10% from the measured ones, and within 25% four times in five, though small ones can be far off."}, "notes": ["The gradients are for atoms at rest. Vzz is the tensor's principal value of largest size. A coupling is the size of eQVzz/h, for the isotope's tabulated quadrupole moment Q (Stone, IAEA, INDC(NDS)-0833, 2021). A site's number counts its element's sites in the structure's order."], "structure": {"cell": {"a": 4.151, "c": 10.086}, "sites": [["Ca", "2g", 0, 0.5, 0.2604], ["Rh", "1a", 0, 0, 0], ["Rh", "1b", 0.5, 0.5, 0], ["Rh", "2g", 0, 0.5, 0.6296], ["Cu", "1c", 0.5, 0.5, 0.5], ["As", "1d", 0, 0, 0.5], ["As", "2g", 0, 0.5, 0.864]], "relaxed_in": "r²SCAN", "starting_structure": "a calculated one from the Alexandria database"}, "values": {"sites": {"Ca": {"Vzz_1e21_V_per_m2": 0.63, "asymmetry": 0.79, "isotope": "43Ca", "quadrupole_coupling_size_MHz": 0.62, "highest_NQR_line_MHz": 0.124}, "Rh1": {"Vzz_1e21_V_per_m2": -1.14, "asymmetry": 0.0}, "Rh2": {"Vzz_1e21_V_per_m2": 1.04, "asymmetry": 0.0}, "Rh3": {"Vzz_1e21_V_per_m2": 5.11, "asymmetry": 0.59}, "Cu": {"Vzz_1e21_V_per_m2": -0.56, "asymmetry": 0.0, "Vzz_axis": "along c", "isotope": "63Cu", "quadrupole_coupling_size_MHz": 3.0, "highest_NQR_line_MHz": 1.5}, "As1": {"Vzz_1e21_V_per_m2": -3.73, "asymmetry": 0.0, "isotope": "75As", "quadrupole_coupling_size_MHz": 28.1, "highest_NQR_line_MHz": 14.0}, "As2": {"Vzz_1e21_V_per_m2": -7.48, "asymmetry": 0.37, "isotope": "75As", "quadrupole_coupling_size_MHz": 56.3, "highest_NQR_line_MHz": 28.8}}}, "ground_state": {"method": "r²SCAN", "program": "dft", "energy_above_hull_meV_per_atom": 35, "magnetic_order": "none"}, "notes_on_the_results": {"notes": ["By Löwdin's projections, Cu's d orbitals hold 9.73 electrons, and dxy + dx²−y² − (dxz + dyz)/2 − dz² is −0.03, with z along the axis of Vzz. These counts move charge from anions to cations, so they compare only between sites with like neighbours, and to about 0.03 electron. A positive imbalance makes Vzz more positive, but uneven p orbitals, which aren't counted, often outweigh it.", "At Ca, Rh1, Rh2, Rh3, As1 and As2, a coarser mesh of k-points may change the gradient by up to a quarter, or by 0.04 × 10²¹ V/m² where it is small."]}, "run_times": {"this_property": ["r²SCAN single point with electric field gradients, 2 runs (10 atoms): 24 s (1,152 k-points) and 41 s (2,250 k-points) on 16 vCPUs (AMD EPYC).", "r²SCAN single point (10 atoms, 486 k-points): 50 s on 4 vCPUs (AMD EPYC).", "Together these used 21 vCPU-minutes."]}}